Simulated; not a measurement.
{"formula": "SrPdP2O7", "space_group": "Imma", "property": "effective masses", "method": {"name": "r²SCAN without spin–orbit coupling or phonons, as the bare bands' conductivity masses, averaged over each edge's carriers at 300 K", "program": "The DFT code and BoltzTraP2 26.3.1"}, "notes": ["A carrier's mass is the harmonic mean over directions.", "The distance to the next band is the least at one k-point, among the states within 0.1 eV of the edge.", "Values are capped at 50 mₑ. A heavier mass is only rough, and the interpolation's noise can make it far too light.", "Coordinates of k are in the reciprocal axes of the conventional cell."], "caution": "Some of these results are doubtful; see the notes after them.", "structure": {"cell": {"a": 5.973, "b": 13.434, "c": 7.449}, "sites": [["Sr", "4a", 0, 0, 0], ["Pd", "4c", 0.25, 0.25, 0.25], ["P", "8h", 0, 0.1437, 0.553], ["O", "4e", 0, 0.25, 0.6533], ["O", "8h", 0, 0.0629, 0.6891], ["O", "16j", 0.2147, 0.1416, 0.4372]], "relaxed_in": "r²SCAN", "starting_structure": "a calculated one from the Materials Project"}, "values": {"electron_mass_mₑ": 5.5, "electron_masses_by_direction_mₑ": {"along a": 3.3, "along c": 4.3, "along b": "over 50"}, "electron_density_of_states_mass_mₑ": 7.3, "effective_density_of_conduction_states_at_300_K_per_cm3": 4.9e+20, "conduction_bottom_at": "zone-boundary point k = (0, 0.5, 0.5)", "distance_to_the_next_conduction_band_eV": 0.18, "hole_mass_mₑ": 0.99, "hole_masses_by_direction_mₑ": {"along a": 0.33, "along b": "over 50", "along c": "over 50"}, "hole_density_of_states_mass_mₑ": 6.0, "effective_density_of_valence_states_at_300_K_per_cm3": 3.7e+20, "valence_top_at": "zone-boundary point k = (0, 1, 0)", "distance_to_the_next_valence_band_eV": 1.05}, "ground_state": {"method": "r²SCAN", "program": "dft", "energy_above_hull_meV_per_atom": 0, "magnetic_order": "none"}, "notes_on_the_results": {"notes": ["Electrons, whose edge lies at the zone-boundary point k = (0, 0.5, 0.5): 3.33 mₑ along a, 4.28 along c and over 96 along b, with a harmonic mean of 5.51. Their density-of-states mass, with all bands and valleys, is 7.25 mₑ. At the edge's own wavevector, the next band lies 0.38 eV higher. Among the states within 0.1 eV of the edge, that vertical distance falls to about 0.18 eV.", "The valence band comes within 0.02 eV of its top at the zone-boundary point k = (0, 0.5, 0.5) too.", "Holes, whose edge lies at the zone-boundary point k = (0, 1, 0): 0.33 mₑ along a, 160 along b and 350 along c, with a harmonic mean of 0.99. Their band comes within 0.02 eV of that edge at the zone-boundary point k = (0, 0.5, 0.5), where the gap counts as direct. Their density-of-states mass, with all bands and valleys, is 6.03 mₑ. At the edge's own wavevector, the next band lies 1.17 eV lower. Among the states within 0.1 eV of the edge, that vertical distance falls to about 1.05 eV.", "The gap of these bands, 0.93 eV, is well under HSE06's with spin–orbit coupling, 2.55, so their edges may be other states than the real ones, or have other shapes.", "The remaining notes are on the crystal's structure and ground state.", "The crystal's relaxation began in space group Pnma with 44 atoms in the primitive cell, and ended within 0.03 Å of the higher symmetry of space group Imma.", "In our tests on compounds of Rh, Ir, Pd, Pt or Au with oxygen or a halogen, so narrow a gap in r²SCAN was typically 45 to 65% narrower than HSE06's, which may itself be too wide."], "on_the_method": {"known_error": "We have no test on bands as narrow as its electrons', whose masses depend strongly on the functional, and whose real carriers often hop as small polarons."}}, "run_times": {"this_property": ["r²SCAN single point with band energies, 6 runs (22 atoms, 96 k-points): from 16 s (bands at 251 k-points) to 34 s (bands at 320 k-points) on 16 vCPUs (AMD EPYC), summing to 2.2 min.", "BoltzTraP2, band interpolation and Boltzmann transport (22 atoms, 3 bands, 681 irreducible k-points): 21 s on 4 vCPUs (AMD EPYC).", "Together these used 36 vCPU-minutes."]}}